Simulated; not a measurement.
{"formula": "GdCo2Si2", "space_group": "I4/mmm", "property": "electric field gradients and quadrupole couplings", "method": {"name": "r²SCAN", "program": "dft", "known_error": "In our tests on 74 crystals, none a known magnet or with a U, 83 quadrupole couplings lay typically 10% from the measured ones, but small ones can be far off, and in four salts with nearly degenerate d orbitals Fe's Mössbauer splittings were mostly 1.6 to 3 times too large."}, "notes": ["The gradients are for atoms at rest. Vzz is the tensor's principal value of largest size. A coupling is the size of eQVzz/h, for the isotope's tabulated quadrupole moment Q (Stone, IAEA, INDC(NDS)-0833, 2021).", "Spin–orbit coupling is left out, which can move the gradients at and beside Gd. In our tests it moved some heavy elements' by next to nothing, and Bi's in Bi₂Se₃ by over half.", "The gradient at Gd is less sure than the known error says: in our tests on three metals, Gd's was 0.4 to 1.6 times the measured one.", "The gradients are those of the magnetic state, whose order, uneven filling of the orbitals or slight distortion can give a site a gradient or an asymmetry that the structure's symmetry forbids. Where it makes a site's atoms differ, the largest is given. An NQR line leaves out the hyperfine field of that order, which would split it.", "The remaining notes are on the crystal's structure and ground state.", "r²SCAN can choose the wrong magnetic order in a metal."], "caution": "Some of these results are doubtful; see the notes after them.", "values": {"sites": {"Gd": {"Vzz_1e21_V_per_m2": -4.79, "asymmetry": 0.0, "isotope": "155Gd", "quadrupole_coupling_size_MHz": 147, "highest_NQR_line_MHz": 73.5}, "Co": {"Vzz_1e21_V_per_m2": -3.9, "asymmetry": 0.0, "Vzz_axis": "along c", "isotope": "59Co", "quadrupole_coupling_size_MHz": 39.6, "highest_NQR_line_MHz": 8.49}, "Si": {"Vzz_1e21_V_per_m2": 2.36, "asymmetry": 0.0}}}, "structure": {"cell": {"a": 3.863, "c": 9.795}, "sites": [["Gd", "2a", 0, 0, 0], ["Co", "4d", 0, 0.5, 0.25], ["Si", "4e", 0, 0, 0.3696]], "relaxed_in": "r²SCAN", "starting_structure": "a calculated one from the Materials Project"}, "ground_state": {"method": "r²SCAN", "program": "dft", "energy_above_hull_meV_per_atom": 0, "magnetic_order": "antiferromagnetic"}, "notes_on_the_results": {"notes": ["By Löwdin's projections, Co's d orbitals hold 8.00 electrons, and dxy + dx²−y² − (dxz + dyz)/2 − dz² is −0.15, with z along the axis of Vzz. These counts move charge from anions to cations, so they compare only between sites with like neighbours, and to about 0.03 electron. A positive imbalance makes Vzz more positive, but uneven p orbitals, which aren't counted, often outweigh it.", "At Gd and Si, a coarser mesh of k-points may change the gradient by up to a quarter, or by 0.04 × 10²¹ V/m² where it is small."]}, "run_times": {"this_property": ["r²SCAN single point with electric field gradients, 2 runs (10 atoms, spin-polarised): 23 s (1,296 k-points) and 33 s (2,700 k-points) on 16 vCPUs (AMD EPYC).", "r²SCAN single point (10 atoms, 588 k-points, spin-polarised): 27 s on 4 vCPUs (AMD EPYC).", "Together these used 17 vCPU-minutes."]}}